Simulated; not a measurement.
{"formula": "Ta3WCr8", "space_group": "P3m1", "property": "Bader charges", "method": {"name": "r²SCAN, with Bader's analysis of the density", "program": "our DFT code", "known_error": "In our tests on over 100 crystals, our DFT code's and VASP's mean charges of an element differed by 0.01 e in the median, and by about 0.3 e at most, in perchlorates, where our DFT code's match a calculation with all the electrons."}, "notes": ["Sites are numbered by element in the order of the structure's list, and are given only where an element's atoms differ by 0.05 e or more.", "A Bader charge is not an oxidation state: in a salt it's usually smaller, and in an alloy it also counts how the atoms share the space.", "Our own script averages the atoms' charges, and gives any maximum of the density on a bond between two like atoms of a non-metal or metalloid to those atoms.", "Electrons between the atoms, as in an electride, count as an atom's unless the density has a maximum there.", "The values leave out spin–orbit coupling.", "The remaining notes are on the crystal's structure and ground state.", "r²SCAN puts the magnetic metals Cr, Fe and Co too low in energy beside many of their compounds, so one that has been made can seem unstable, most of all where that element is among its competing phases."], "structure": {"cell": {"a": 4.849, "c": 7.947}, "sites": [["Ta", "1a", 0, 0, 0], ["Ta", "1a", 0, 0, 0.3829], ["Ta", "1b", "1/3", "2/3", 0.5053], ["W", "1b", "1/3", "2/3", 0.8854], ["Cr", "1c", "2/3", "1/3", 0.4444], ["Cr", "1c", "2/3", "1/3", 0.9418], ["Cr", "3d", 0.4965, 0.5035, 0.1919], ["Cr", "3d", 0.8365, 0.1635, 0.6946]], "relaxed_in": "r²SCAN", "starting_structure": "a calculated one from the Alexandria database"}, "values": {"mean_charges_e": {"Ta": 0.79, "W": -0.34, "Cr": -0.25}, "charges_of_unlike_sites_e": {"Ta1": 0.86, "Ta2": 0.74, "Ta3": 0.77, "Cr1": -0.38, "Cr2": -0.19, "Cr3": -0.27, "Cr4": -0.21}, "mean_basin_volumes_Å3": {"Ta": 14.9, "W": 18.2, "Cr": 12.3}}, "ground_state": {"method": "r²SCAN", "program": "our DFT code", "energy_above_hull_meV_per_atom": 147, "magnetic_order": "none"}, "run_times": {"this_property": ["Our DFT code, r²SCAN single point with Bader charges (12 atoms, 700 k-points): 73 s on 4 vCPUs (AMD EPYC)."]}}